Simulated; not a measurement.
{"step": "Mo((CH3)3CN)2(N(CH3)2)2* → Mo((CH3)3CN)(N(CH3)2)2* + (CH3)3CN*", "face": "Mo(110)", "about": "Part of a network of reactions for the thermal atomic layer deposition of Mo on itself. The slab was cut from the crystal at rev-vdW-DF2's lattice (a = 3.149 Å), and is 6.7 Å thick, with its lowest 50% of atoms held. In rev-vdW-DF2's tests of this slab with Cl, CO and an adatom, a finer k-mesh than the energies' moved an energy of adsorption by up to 0.03 eV (1.5%), a wider cell (where the site was the same) by 0.02 eV (0.8%), and more held layers by 0.02 eV (0.9%), where the percentages are of those energies' mean size. ", "method": "Plane-wave PAW DFT in our DFT code. rev-vdW-DF2 made the structures and vibrations, from starts that learned potentials proposed, and r²SCAN+rVV10, optB88-vdW and RPBE are single points on those structures. optB88-vdW is close kin to rev-vdW-DF2, so their agreement shows little, and RPBE has no dispersion, so it binds large fragments too weakly. A star marks what is adsorbed. Each fragment is alone in its cell on a clean face, where a film that grows is crowded and rough. Energies are electronic, with no zero-point energy unless they say so. The slab is Mo100, with its lowest 50 atoms held, in a cell of 1.75 nm² by 27.5 Å, with a dipole correction. Its k-mesh is 2×2 shifted for structures and 3×3 for energies, which are extrapolated from a Gaussian smearing of 0.2 eV. Each energy had a search for lower electronic states. rev-vdW-DF2's also tested for a magnet, and the other methods have spin only where it found one. Wavenumbers are with the slab held still, so by the reduced mass the stretch of a bond to one of its atoms is too low, by up to about half where that atom is much the lighter. Reactants and products are each at their lowest found, and apart, from runs that aren't among those timed here. For a metal complex that any cycle doses, a whole silane, H2, O2, O3 and N2O, that is only among the forms in which it lands from the gas. Free molecules and solids were relaxed in rev-vdW-DF2 too, in cells and meshes of their own, and each method has one cutoff for them and the slab. Atoms count as bonded within 1.22 times the sum of their covalent radii plus 0.1 Å, and hollows of different stacking aren't told apart.", "search": "The learned potential PET-MAD began 18 scans and 40 guesses with the bonds half made, and refined the lowest, which it also tried at 24 other places. Another learned potential climbed from 32 copies of the lowest tops. DFT tried 2 of the lowest paths, and a lower one may exist. Moves between sites and conformers are taken to be faster than the step. One calculator jumped between all these structures, which is the likely cause of any warning on its trajectory's energy.", "known_errors": ["Against 15 barriers of small molecules on Ru, Rh, Ir and NiAl, derived from measurements (three are those of functionals that match molecular beams, one of them RPBE), the mean absolute error was 0.41 eV (46% of the mean size) in rev-vdW-DF2, 0.50 (55%) in r²SCAN+rVV10, 0.35 (39%) in optB88-vdW and 0.16 (18%) in RPBE. On average rev-vdW-DF2 put the 7 from the gas 0.56 eV (77%) too low, the 5 splittings on the surface 0.29 eV (31%) too low and the 3 recombinations 0.28 eV (22%) too high. In rev-vdW-DF2, 29 differences between them of over 0.2 eV (0.87 on average) were 58% off, and 86% had the right sign. So rev-vdW-DF2 missed our pass mark (0.2 eV and 25%, with differences under 50% off and 85% right in sign). RPBE met it. Trends between faces are barely tested. No measured case had a halogen, a precursor or a large ligand, or was on Mo or a silicide.", "In all 26 whole reactions that were checked against tabulated enthalpies (of metal halides, carbonyls and RuO₄), all four methods put the way from the gaseous precursor to the film too far uphill, by a mean 1.6 to 1.9 eV a molecule (47% to 57% of the mean size). Their spread doesn't show this error, and how it's shared among the steps is unknown.", "A random 162 steps were searched again on PET-MAD alone, about three times as hard and from another seed. In rev-vdW-DF2 its top was over 0.1 eV lower (about 14% of a typical barrier) in 24, and that much higher in 11. Only 10 of the lower ones were converged saddles that lead to the products, and those were at most 0.5 eV lower.", "As a test of the program alone, VASP made r²SCAN+rVV10 single points on the same structures for 1099 steps of smaller fragments without spin. Its barriers differed from our DFT code's by a mean 0.004 eV (0.6% of their mean size), and by at most 0.03."], "outcome": "The top is a saddle that was converged on DFT's forces, with a negative curvature along its mode. DFT relaxations from its two sides gave the structures before and after it. Those could stop at 0.05 eV/Å, so either may be a shelf and no true minimum.", "top_above_the_reactants_eV": {"rev-vdW-DF2": 0.46, "r²SCAN+rVV10": 0.46, "optB88-vdW": 0.44, "RPBE": 0.21, "range": "0.25 eV, 64% of their mean size (0.02 eV without RPBE)"}, "top_above_the_free_molecule_eV": {"rev-vdW-DF2": -4.22, "r²SCAN+rVV10": -4.81, "optB88-vdW": -4.24, "RPBE": -0.22, "range": "4.59 eV, 136% of their mean size (0.59 eV without RPBE)", "signs": "agree"}, "reaction_energy_eV": {"rev-vdW-DF2": -1.69, "r²SCAN+rVV10": -1.8, "optB88-vdW": -1.67, "RPBE": -2.31, "range": "0.64 eV, 34% of their mean size (0.13 eV without RPBE)", "signs": "agree"}, "rates": {"about": "By transition-state theory, at kT/h over the highest in free energy of the top and the two sides, with no tunnelling, diffusion or count of equivalent paths. Where two fragments meet, a constant is per site, and is to be multiplied by both coverages. The adsorbate's atoms vibrate harmonically on a rigid slab, with imaginary modes and those under 50 cm⁻¹ raised to that, which understates the entropy of what is loosely bound.", "°C": [200, 300, 400], "forward": {"rev-vdW-DF2_zero_point_change_to_the_top_eV": -0.02, "rev-vdW-DF2_prefactor_over_the_top_at_300_°C_per_s": "3.6e+13", "log10_rate_constant_per_s": {"rev-vdW-DF2": [8.7, 9.6, 10.3], "r²SCAN+rVV10": [8.8, 9.6, 10.3], "optB88-vdW": [9.0, 9.8, 10.4], "RPBE": [11.5, 11.9, 12.2], "range": [2.8, 2.3, 1.9], "range_without_RPBE": [0.3, 0.2, 0.1]}}, "backward": {"rev-vdW-DF2_zero_point_change_to_the_top_eV": 0.0, "rev-vdW-DF2_prefactor_over_the_top_at_300_°C_per_s": "1.6e+12", "log10_rate_constant_per_s": {"rev-vdW-DF2": [-10.8, -6.8, -3.9], "r²SCAN+rVV10": [-11.9, -7.7, -4.8], "optB88-vdW": [-10.3, -6.4, -3.6], "RPBE": [-14.6, -10.0, -6.7], "range": [4.3, 3.6, 3.1], "range_without_RPBE": [1.6, 1.3, 1.2]}}, "from_the_gas": {"about": "Of an ideal gas that is trapped at every collision, and then either leaves or takes this step, on 15 sites a nm².", "collisions_per_site_and_s_at_10_Pa": [4500.0, 4100.0, 3700.0], "log10_chance_per_collision": {"rev-vdW-DF2": [0.0, 0.0, 0.0], "r²SCAN+rVV10": [0.0, 0.0, 0.0], "optB88-vdW": [0.0, 0.0, 0.0], "RPBE": [-7.3, -7.7, -8.0], "range": [7.3, 7.7, 8.0], "range_without_RPBE": [0.0, 0.0, 0.0]}}}, "in_rev-vdW-DF2": {"apart": {"Mo((CH3)3CN)2(N(CH3)2)2*": "Mo to 4 Mo; N to 1 Mo (×4)", "Mo((CH3)3CN)(N(CH3)2)2*": "Mo to 4 Mo; C to 1 Mo; N to 2 Mo; N to 1 Mo", "(CH3)3CN*": "N to 3 Mo"}, "along_the_path": {"before": {"eV_against_the_top_on_the_structures_mesh": -0.46, "parting_Mo1–N29_Å": 2.08, "bonded": "Mo to 4 Mo; N to 1 Mo (×4)"}, "top": {"eV_against_the_top_on_the_structures_mesh": 0.0, "parting_Mo1–N29_Å": 3.68, "bonded": "Mo to 4 Mo; N to 1 Mo (×4)"}, "after": {"eV_against_the_top_on_the_structures_mesh": -1.45, "parting_Mo1–N29_Å": 5.97, "bonded": "Mo to 3 Mo; N to 1 Mo (×3); N to 3 Mo"}}, "at_the_top": {"bonds_to_the_slab_Å": {"Mo1–Mo(s)": [2.58, 2.67, 2.67, 3.38], "N15–Mo(s)": [2.04], "N29–Mo(s)": [1.85], "N34–Mo(s)": [2.24], "N43–Mo(s)": [2.24]}, "own_bonds_Å": {"C2–C6": 1.53, "C6–C7": 1.54, "C6–C11": 1.53, "Mo1–N15": 1.91, "C6–N15": 1.48, "C16–C20": 1.54, "C20–C21": 1.54, "C20–C25": 1.55, "C20–N29": 1.47, "Mo1–N34": 2.14, "C30–N34": 1.47, "N34–C35": 1.47, "Mo1–N43": 2.14, "C39–N43": 1.47, "N43–C44": 1.47}, "bader_charge_e": -1.66, "bader_charges_e": {"Mo1": 1.06, "C2": 0.01, "C6": 0.35, "C7": 0.01, "C11": 0.01, "N15": -1.09, "C16": -0.01, "C20": 0.37, "C21": -0.01, "C25": 0.02, "N29": -1.13, "C30": 0.28, "N34": -1.11, "C35": 0.28, "C39": 0.28, "N43": -1.11, "C44": 0.28}, "work_function_eV": {"clean": 4.84, "with_it": 3.44}, "d_band_centre_of_the_bonded_atoms_when_clean_eV": -0.2, "largest_move_of_a_slab_atom_Å": 0.29, "wavenumbers_cm-1": "97i 38 54 62 65 81 85 93 104 107 122 124 149 170 174 182 191 193 203 213 227 233 238 242 264 267 274 282 290 293 307 315 317 344 350 361 369 372 384 431 432 460 473 492 500 509 516 517 620 770 779 881 882 890 892 906 915 920 920 948 981 998 998 999 1002 1006 1012 1054 1055 1092 1096 1108 1112 1141 1143 1172 1175 1179 1183 1186 1188 1317 1324 1329 1331 1348 1349 1353 1361 1374 1375 1392 1394 1399 1404 1409 1414 1415 1417 1423 1425 1429 1432 1434 1438 1439 1440 1451 1454 1464 1466 2767 2772 2791 2792 2815 2819 2826 2829 2851 2852 2864 2866 2873 2873 2924 2955 2956 2963 2967 2973 2988 2998 3005 3007 3041 3043 3044 3046 3046 3077", "structure_Å": "Mo1 0.00 0.00 2.19; C2 -2.34 3.17 3.41; H3 -2.95 3.56 4.24; H4 -2.81 3.53 2.47; H5 -1.33 3.61 3.49; C6 -2.32 1.64 3.45; C7 -1.64 1.15 4.75; H8 -1.64 0.05 4.81; H9 -2.18 1.53 5.64; H10 -0.60 1.51 4.81; C11 -3.77 1.15 3.41; H12 -3.85 0.06 3.47; H13 -4.26 1.48 2.47; H14 -4.35 1.59 4.23; N15 -1.56 1.10 2.30; C16 5.04 -2.03 3.27; H17 5.08 -0.93 3.22; H18 5.65 -2.44 2.44; H19 5.51 -2.35 4.21; C20 3.59 -2.54 3.18; C21 3.59 -4.08 3.27; H22 2.57 -4.49 3.21; H23 4.05 -4.42 4.21; H24 4.19 -4.51 2.44; C25 2.81 -1.99 4.40; H26 3.30 -2.33 5.32; H27 1.78 -2.36 4.41; H28 2.80 -0.90 4.41; N29 3.00 -2.12 1.91; C30 1.18 2.81 2.72; H31 0.98 2.88 3.81; H32 0.24 3.13 2.22; H33 1.99 3.54 2.49; N34 1.56 1.46 2.31; C35 2.86 1.19 2.94; H36 2.81 1.29 4.04; H37 3.61 1.94 2.58; H38 3.21 0.19 2.67; C39 -0.17 -3.10 2.94; H40 0.89 -3.09 2.67; H41 -0.63 -4.05 2.58; H42 -0.28 -3.08 4.04; N43 -0.86 -1.96 2.31; C44 -2.26 -2.05 2.72; H45 -2.39 -1.88 3.81; H46 -2.87 -1.26 2.21; H47 -2.68 -3.05 2.49; Mo(s) -1.41 1.00 0.27; Mo(s) -0.48 -1.62 0.13; Mo(s) 1.37 1.00 0.13; Mo(s) 2.28 -1.61 0.28"}}, "notes": ["Whatever has over nine atoms other than H is in a wider cell than the rest. Each energy is taken against its own cell's clean slab."], "run_times": ["a search for a fragment's poses with the learned potential PET-MAD (147 atoms): 1,526 s on 16 vCPUs (AMD EPYC).", "a search for a step's saddles with the learned potential PET-MAD, 2 runs (147 atoms): 925 to 1,297 s each on 16 vCPUs (AMD EPYC).", "rev-vdW-DF2 search for a saddle and its ends in our DFT code, with the learned potential PET-MAD choosing the steps, 2 runs (147 atoms): 1,154 to 1,626 s each on 16 vCPUs (AMD EPYC).", "rev-vdW-DF2 relaxation of a slab in our DFT code (100 atoms): 112 s on 16 vCPUs (AMD EPYC).", "rev-vdW-DF2 single point on a slab in our DFT code, with a search for lower electronic states, 2 runs (100 atoms): 46 to 698 s each on 16 vCPUs (AMD EPYC).", "r²SCAN+rVV10 single point on a slab in our DFT code, with a search for lower electronic states, 2 runs (100 to 147 atoms): 342 to 440 s each on 16 vCPUs (AMD EPYC).", "optB88-vdW single point on a slab in our DFT code, with a search for lower electronic states, 2 runs (100 to 147 atoms): 82 to 128 s each on 16 vCPUs (AMD EPYC).", "RPBE single point on a slab in our DFT code, with a search for lower electronic states, 2 runs (100 to 147 atoms): 78 to 95 s each on 16 vCPUs (AMD EPYC).", "searches for saddles and their ends with a learned potential, and not DFT (147 atoms): 19 s on one shared H100.", "a run of our DFT code that needed more memory (147 atoms): 266 s on 16 vCPUs (AMD EPYC).", "rev-vdW-DF2 single point on a slab in our DFT code, with a search for lower electronic states (147 atoms): 438 s on 32 vCPUs (AMD EPYC).", "rev-vdW-DF2 force constants of an adsorbate by finite differences in our DFT code, 8 runs (147 atoms): 1,108 to 2,369 s each on 16 vCPUs (AMD EPYC)."]}